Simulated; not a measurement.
{"formula": "V3MoRh6", "space_group": "P2_1/m", "property": "orbital make-up of the electronic states", "method": {"name": "r²SCAN, with Löwdin's projections of the states", "program": "our DFT code", "known_error": "In our tests on 61 crystals, our DFT code and VASP agreed within 0.05 eV on a centre and 1 point on a share nine times in ten, but another choice of orbitals often changes a share by 10 to 60% of itself, and typically moves a centre by 0.1 eV, or by 0.3 for an early metal's d and 0.7 for a metal's p."}, "notes": ["Our DFT code projects the states on free atoms' orbitals, made orthogonal by Löwdin's method, and our own script averages over energy, so counts and shares are approximate.", "A shell's centre is the mean energy of the middle 80% of its filled states, over all its element's atoms, and its marks are the means around their 10% and 90% points. Its count includes its share of the bonds, so a formally empty shell has one too.", "Energies are from the Fermi level, and states are counted down to −12 eV, or −17 for V 3d and Mo 4d. A shell may have gaps between its marks, so its centre is a mean and needn't be a level. Weight in a distant band can pull a mark far out, and the centre too.", "Densities of states are of both spins, and are converged to about 5%, except beside narrow peaks and in dips. Those at the Fermi level are averaged over about 0.1 eV, so beside a steep edge they take in its tail.", "The rest of the states lies in shells that aren't named, such as most elements' outer s, or in no orbital, as between the atoms. Most metals' empty p shells aren't projected on, so their neighbours' counts and shares take in part of that weight.", "The remaining notes are on the crystal's structure and ground state.", "r²SCAN can give a metal moments that are too large, or that the real one lacks, and can choose the wrong order."], "structure": {"cell": {"a": 7.178, "b": 4.313, "c": 9.392, "beta": 109.24}, "sites": [["V", "2e", 0.0871, 0.25, 0.2308], ["V", "2e", 0.3031, 0.25, 0.0296], ["V", "2e", 0.6956, 0.25, 0.6287], ["Mo", "2e", 0.8994, 0.25, 0.4319], ["Rh", "2e", 0.0945, 0.25, 0.735], ["Rh", "2e", 0.3009, 0.25, 0.5307], ["Rh", "2e", 0.4869, 0.25, 0.3247], ["Rh", "2e", 0.4972, 0.25, 0.8331], ["Rh", "2e", 0.6968, 0.25, 0.1287], ["Rh", "2e", 0.8911, 0.25, 0.9293]], "relaxed_in": "r²SCAN", "starting_structure": "a calculated one from the Alexandria database"}, "values": {"filled_shells": {"V 3d": {"electrons_per_atom": 3.8, "centre_eV": -2.02, "lower_mark_eV": -4.7, "upper_mark_eV": -0.3}, "Mo 4d": {"electrons_per_atom": 5.2, "centre_eV": -2.63, "lower_mark_eV": -5.2, "upper_mark_eV": -0.5}, "Rh 4d": {"electrons_per_atom": 8.2, "centre_eV": -3.14, "lower_mark_eV": -5.2, "upper_mark_eV": -1.0}}, "states_at_the_fermi_level_per_eV_per_atom": 0.8, "mean_states_per_eV_per_atom_in_ranges_from_the_fermi_level": {"−1.5 to 0 eV": 1.13, "−0.3 to 0 eV": 0.95, "0 to 0.3 eV": 0.67, "0 to 1.5 eV": 1.0}, "shares_at_the_fermi_level_percent": {"V 3d": 40, "Rh 4d": 37, "Mo 4d": 10, "the rest": 12}, "states_at_the_fermi_level_per_eV_per_atom_of_its_element": {"V 3d": 1.07, "Mo 4d": 0.82, "Rh 4d": 0.5}}, "ground_state": {"method": "r²SCAN", "program": "our DFT code", "energy_above_hull_meV_per_atom": 30, "magnetic_order": "antiferromagnetic"}, "notes_on_the_results": {"notes": ["Within 1.5 eV of the Fermi level the density of states, per eV and atom and averaged over about 0.1 eV, is highest (1.54) at +1.40 eV. Within 1.5 eV of the Fermi level it is lowest (0.62) at +0.20 eV."]}, "run_times": {"this_property": ["Our DFT code, r²SCAN single point with density of states (40 atoms, 96 k-points, 525-point k-mesh for the density of states, spin-polarised): 8.7 min on 16 vCPUs (Intel Xeon)."]}}